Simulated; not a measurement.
{"formula": "PbY2I2", "space_group": "P-3m1", "property": "orbital make-up of the electronic states", "method": {"name": "r²SCAN+rVV10, with Löwdin's projections of the states", "program": "our DFT code", "known_error": "In our tests on 61 crystals, our DFT code and VASP agreed within 0.05 eV on a centre and 1 point on a share nine times in ten, but another choice of orbitals often changes a share by 10 to 60% of itself, and typically moves a centre by 0.1 eV, or by 0.3 for an early metal's d and 0.7 for a metal's p."}, "notes": ["Our DFT code projects the states on free atoms' orbitals, made orthogonal by Löwdin's method, and our own script averages over energy, so counts and shares are approximate.", "A shell's centre is the mean energy of the middle 80% of its filled states, over all its element's atoms, and its marks are the means around their 10% and 90% points. Its count includes its share of the bonds, so a formally empty shell has one too.", "Energies are from the valence-band top, and states are counted down to −17 eV. A shell may have gaps between its marks, so its centre is a mean and needn't be a level. Weight in a distant band can pull a mark far out, and the centre too.", "The shares of the highest filled and the lowest empty state are means over any states that are degenerate with them. Those within 0.3 eV can differ, since a flatter band nearby can outweigh that state.", "The rest of the states lies in shells that aren't named, such as most elements' outer s, or in no orbital, as between the atoms. Most metals' empty p shells aren't projected on, so their neighbours' counts and shares take in part of that weight.", "The d shell of Y is wide enough to take in part of the neighbours' states, so its weight in the filled states can be too high.", "These states are calculated without spin–orbit coupling, which would split I 5p and Pb 6p, and could mix or swap the make-up of the band edges.", "The remaining notes are on the crystal's structure and ground state.", "Without spin–orbit coupling, the gap in r²SCAN+rVV10 of a compound of Pb, Bi or Po can be far wider than the real one, as it is in PbTe and Bi₂Te₃.", "With spin–orbit coupling a gap in r²SCAN+rVV10 is usually too narrow, so it needn't be nearer the real one than the gap without."], "values": {"filled_shells": {"Pb 6s": {"electrons_per_atom": 1.5, "centre_eV": -8.52, "lower_mark_eV": -8.9, "upper_mark_eV": -7.6}, "Pb 6p": {"electrons_per_atom": 3.3, "centre_eV": -1.42, "lower_mark_eV": -3.1, "upper_mark_eV": -0.6}, "Y 4d": {"electrons_per_atom": 1.9, "centre_eV": null, "lower_mark_eV": null, "upper_mark_eV": -0.6}, "I 5p": {"electrons_per_atom": 5.3, "centre_eV": -4.06, "lower_mark_eV": -4.9, "upper_mark_eV": -3.1}}, "shares_within_0.3_eV_of_the_valence_band_top_percent": {"Y 4d": 49, "Pb 6p": 40, "I 5p": 9, "the rest": 1}, "shares_within_0.3_eV_of_the_conduction_band_bottom_percent": {"Y 4d": 89, "I 5p": 4, "Pb 6p": 2, "the rest": 4}, "shares_of_the_highest_filled_state_percent": {"Y 4d": 45, "Pb 6p": 40, "I 5p": 14, "the rest": 1}, "shares_of_the_lowest_empty_state_percent": {"Y 4d": 93, "I 5p": 3, "the rest": 4}}, "structure": {"cell": {"a": 4.39, "c": 10.664}, "sites": [["Pb", "1a", 0, 0, 0], ["Y", "2d", "1/3", "2/3", 0.1589], ["I", "2d", "1/3", "2/3", 0.6613]], "relaxed_in": "r²SCAN+rVV10", "starting_structure": "a calculated one from the Alexandria database"}, "ground_state": {"method": "r²SCAN+rVV10", "program": "our DFT code", "energy_above_hull_meV_per_atom": 0, "magnetic_order": "none"}, "notes_on_the_results": {"notes": ["Part of Y 4d lies far down, among the s bands, which pull its lower mark down to −8.8 eV, and can pull its centre too, which comes out at −2.65 eV, so neither is given as a value.", "The remaining notes are on the crystal's structure and ground state.", "Spin–orbit coupling takes the ground state's density of states at the Fermi level from 0.00 to 0.09 per eV per atom."]}, "run_times": {"this_property": ["Our DFT code, r²SCAN+rVV10 single point with density of states (5 atoms, 192 k-points, 1,350-point k-mesh for the density of states): 8 s on 16 vCPUs (Intel Xeon)."]}}